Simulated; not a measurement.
{"formula": "Hg2PaBr4", "space_group": "C2/m", "property": "relaxed structure and formation energy", "method": {"name": "r²SCAN+rVV10", "program": "dft", "known_error": "On compounds of Pa to Cm in our tests, with or without rVV10, it missed over 50 measured formation enthalpies by 0.07 to 0.08 eV per atom and 147 volumes by 2.2% on average. Its competing phases and elements may have used any of our builds. Put on one zero, their energies agreed within 0.13 meV per atom in nine of ten, but about one magnetic run in fifty ended in another state."}, "notes": ["The values with spin–orbit coupling rest on a further run, with no atom moved and the spins started along c. All the others leave it out. With Pa to Cm we haven't tested the coupling's effect on the formation energy against measurement, and it can differ much between functionals and between programs.", "The hull is built from a list of measured and predicted phases of these elements, in the same method. Most of those were relaxed by a learned potential and then loosely by DFT, which in a few left the potential's cell as it was.", "In our tests the cohesive energies of Th to Cm missed by up to 1 eV per atom.", "A label such as Br1 counts that element's sites, in the structure's order.", "Our list of phases has no other structure of this formula, so none was compared.", "Few compounds of Pa have been made, so a missing competing phase is likelier than usual.", "A partly filled 5f shell has several states in r²SCAN, and a calculation can end in one that is up to 0.1 eV per atom above the lowest, with another gap and another ranking of the magnetic orders.", "The moments on protactinium are the spins alone, without the orbital moment, which opposes the spin and is usually as large or larger. The real moments on protactinium, and their order, may be quite different, or they may vanish.", "Protactinium has no stable isotope, so this crystal is radioactive.", "Its gap is called direct or indirect in the zone of the magnetic cell, which is twice as large as the crystal's primitive cell and folds its bands. r²SCAN puts the filled 5f levels of protactinium too high and the empty ones too low, so the real gap may be much wider than r²SCAN's, as it was by 1.5 to 2 eV in our tests of three dioxides.", "r²SCAN+rVV10 can choose the wrong magnetic order, or give one to a crystal that really has none."], "values": {"formation_energy_eV_per_atom": -1.07, "energy_above_hull_meV_per_atom": 135, "cohesive_energy_eV_per_atom": 3.11, "band_gap_eV": 0.71, "gap_is_direct": false, "least_direct_gap_eV": 0.8, "density_g_per_cm3": 6.44, "volume_Å3_per_atom": 35.08, "magnetic_order": "antiferromagnetic", "kind_of_order_is_decided_in_this_method": true, "net_moment_μB_per_formula_unit": 0.0, "formation_energy_with_spin_orbit_eV_per_atom": -1.043, "band_gap_with_spin_orbit_eV": 0.65, "dimensions_of_bonding": 1, "is_polar": false, "nearest_neighbours_Å": {"Pa–Br": 2.7, "Hg–Hg": 3.29}, "neighbours": {"Hg": "2 Hg at 3.29 Å (83° apart)", "Pa": "6 Br (2 at 2.70 and 4 at 2.88 Å) [PaBr₆ octahedron, angles 82 to 98°]", "Br1": "1 Pa at 2.70 Å", "Br2": "2 Pa at 2.88 Å (98° apart)"}, "lowest_mixture_of_other_formulas": [{"formula": "PaBr4", "space_group": "I4_1/a", "share_of_atoms": 0.714, "formation_energy_eV_per_atom": -1.688, "structure_is_by_analogy": true}, {"formula": "Hg", "share_of_atoms": 0.286}], "energy_above_that_mixture_meV_per_atom": 135}, "structure": {"cell": {"a": 18.604, "b": 4.351, "c": 6.142, "beta": 99}, "sites": [["Hg", "4i", 0.2402, 0, 0.2962], ["Pa", "2a", 0, 0, 0], ["Br", "4i", 0.1069, 0, 0.7499], ["Br", "4i", 0.4293, 0, 0.7425]], "relaxed_in": "r²SCAN+rVV10", "before_relaxation": {"source": "a calculated one from the Alexandria database", "space_group": "C2/m", "cell": {"a": 21.107, "b": 4.237, "c": 6.601, "beta": 91.07}, "sites": [["Hg", "4i", 0.2387, 0, 0.2713], ["Pa", "2a", 0, 0, 0], ["Br", "4i", 0.0998, 0, 0.7503], ["Br", "4i", 0.4413, 0, 0.7663]]}}, "notes_on_the_results": {"notes": ["DFT reaches this structure both by itself and after a learned potential has taken the relaxation's first steps. No distortion of lower symmetry was looked for, except any that an order of spins or orbitals brings, so the crystal may be unstable against one.", "Through its 6 Br, Pa shares edges with 2 Pa. That count leaves out Hg.", "The strongest bonds, judged by their lengths, form chains, and the shortest contact between those is Hg–Br at 3.63 Å.", "The formation energy is relative to solid Hg, tetragonal Pa and solid Br₂.", "The PaBr₄ in the mixture lies 4 meV per atom below a measured form, which is in space group I4_1/amd (COD 1527192).", "Spin–orbit coupling changes the gap by at most a third, and on average narrows the direct gaps by under a third of the least one, so the bands are taken not to be inverted by it."]}, "run_times": {"relaxation_and_ground_state": ["The learned potential PET-MAD, first guess at the structure, which DFT may not use (7 atoms): 9 s on 4 vCPUs (AMD EPYC).", "r²SCAN+rVV10 single point, 7 runs (7 atoms): from 8 s (48 k-points, light settings) to 29 s (80 k-points, spin-polarised, light settings) on 4 vCPUs (Intel Xeon), summing to 2.3 min.", "r²SCAN+rVV10 single point, 11 runs (spin-polarised): from 7 s (7 atoms, 160 k-points) to 53 s (28 atoms, 20 k-points, light settings) on 16 vCPUs, summing to 3.6 min.", "r²SCAN+rVV10 relaxation, 4 runs (7 atoms, spin-polarised): from 47 s (36 k-points, 4 steps) to 7.3 min (80 k-points, 27 steps) on 16 vCPUs, summing to 10 min.", "r²SCAN+rVV10 relaxation, 4 runs (spin-polarised): from 2.6 min (14 atoms, 90 k-points, 2 steps) to 42 min (28 atoms, 24 k-points, 17 steps) on 32 vCPUs (Intel Xeon), summing to 71 min.", "r²SCAN+rVV10 relaxation, 9 runs (spin-polarised): from 9 s (7 atoms, 162 k-points, 2 steps) to 3.0 min (28 atoms, 40 k-points, 6 steps) on 16 vCPUs, summing to 9.2 min.", "r²SCAN+rVV10 single point, 7 runs (spin-polarised): from 32 s (7 atoms, 48 k-points, light settings) to 4.2 min (7 atoms, 36 k-points) on 4 vCPUs (Intel Xeon), summing to 11 min.", "r²SCAN+rVV10 single point, 4 runs (spin-polarised): from 17 s (7 atoms, 100 k-points, light settings) to 9.2 min (14 atoms, 90 k-points) on 16 vCPUs (Intel Xeon), summing to 11 min.", "r²SCAN+rVV10 single point (28 atoms, 48 k-points, spin-polarised): 6.5 min on 32 vCPUs (AMD EPYC).", "r²SCAN+rVV10 single point with band energies, 3 runs (14 atoms, spin-polarised): from 32 s (24 k-points, bands at 14 k-points) to 44 s (80 k-points, bands at 170 k-points) on 16 vCPUs (Intel Xeon), summing to 1.9 min.", "r²SCAN+rVV10+SOC single point with band energies, 2 runs (14 atoms, 24 k-points): 45 s (bands at 14 k-points) and 74 s (with a search for the band edges over many further k-points) on 16 vCPUs.", "Together these used 52 vCPU-hours."]}}